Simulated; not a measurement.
{"property": "formation energy of a vacancy, by several methods", "host": "ThO2", "host_structure": "fluorite-type", "defect": "neutral vacancy of O", "charge": 0, "unpaired_electrons": 0, "definition": "The energy to take one atom of O out of the crystal and into half a free O₂ molecule in its triplet, which each method calculates in a box of 11 Å at Γ, with no empirical correction. The vacancy was relaxed from one slightly shaken start, and no other form or spin was sought. The neutral state needn't be the stable one.", "in_every_method": "The structures are r²SCAN's, in fixed supercells on the host's r²SCAN lattice, and the other methods' values are at those. A method shares the doubts of those that it builds on. There is no zero-point, thermal or spin–orbit term, and the two functionals have no added dispersion term. The values are for supercells with no spin polarisation, and a state with opposite moments on two parts of the defect can be lower.", "check_against_measurements": "The measured energies are few and unsure, and were converted to these references. Those of O vacancies are in MgO, SrO, BaO, Cu₂O and ThO₂, where ThO₂'s is of an ionised vacancy, and the methods agree far better with each other than with MgO's, BaO's and ThO₂'s. Those of F centres are in CsCl, CsBr and CsI.", "methods": [{"method": "r²SCAN", "program": "dft", "how": "Plane-wave PAW DFT at 520 eV, in 324 sites. The structures were relaxed with Γ alone, and the value is from single points with one mean-value k-point.", "known_error": "It missed 5 measured O vacancies by 0.98 eV on average (at worst 1.89 too low), and 3 F centres by 0.27.", "formation_energy_eV": 7.2}, {"method": "HSE06", "program": "dft", "how": "r²SCAN's value, plus the change from r²SCAN to HSE06 in self-consistent single points, in 96 sites at 520 eV with one mean-value k-point.", "known_error": "It missed 5 measured O vacancies by 1.25 eV on average (at worst 2.31 too low), and 3 F centres by 0.53.", "formation_energy_eV": 6.95}, {"method": "RPA+ on r²SCAN's orbitals", "program": "dft", "how": "r²SCAN's value, plus the change from r²SCAN to exact exchange with random-phase correlation and a local short-range correction, evaluated once on r²SCAN's orbitals. That is for the whole cell of 96 sites at 500 eV, without the cores' correlation, at the one k-point (½, ½, 0).", "known_error": "It missed 5 measured O vacancies by 0.90 eV on average (at worst 1.82 too low), and 3 F centres by 0.13.", "formation_energy_eV": 7.21, "each_run_with_its_scf": ["85.3 minutes on 32 vCPUs, with 29 GiB", "84.8 minutes on 32 vCPUs, with 28 GiB", "0.5 minutes on 32 vCPUs, with 3 GiB"]}, {"method": "RPA+ on HSE06's orbitals", "program": "dft", "how": "HSE06's value, plus the change from HSE06 to exact exchange with random-phase correlation and a local short-range correction, evaluated once on HSE06's orbitals. That is for the whole cell of 96 sites at 500 eV, without the cores' correlation, at the one k-point (½, ½, 0).", "known_error": "It missed 5 measured O vacancies by 0.86 eV on average (at worst 1.76 too low), and 3 F centres by 0.12.", "formation_energy_eV": 7.24, "each_run_with_its_scf": ["122.0 minutes on 32 vCPUs, with 35 GiB", "63.7 minutes on 32 vCPUs, with 35 GiB", "1.1 minutes on 32 vCPUs, with 3 GiB"]}, {"method": "CCSD(T) embedded in RPA+", "program": "dft", "how": "The value in RPA+ on HSE06's orbitals, plus the change when coupled cluster with singles, doubles and perturbative triples replaces it for 40 electrons on and around 1 O and 4 Th in the perfect crystal, and for the same region with its defect, in the same cell and at the same k-point. It keeps about 8 to 11 virtual natural orbitals for each occupied one, with an MP2 correction for more. The rest of the crystal stays in RPA+. The molecule is wholly in CCSD(T).", "known_error": "It missed 5 measured O vacancies by 0.84 eV on average (at worst 1.71 too low), and 3 F centres by 0.05. More virtual orbitals raised MgO's by 0.03 eV, but a Schottky pair's in NaCl by 0.27. No larger region was tried, and it could move a value by tenths of an eV.", "formation_energy_eV": 7.46, "each_run_with_its_scf_and_rpa": ["80.8 minutes on 32 vCPUs, with 35 GiB", "83.0 minutes on 32 vCPUs, with 35 GiB", "1.1 minutes on 32 vCPUs, with 3 GiB", "3.3 minutes on 32 vCPUs, with 8 GiB"]}], "warnings_in_those_runs": {"correlation_precision": "With these settings, the correlated method runs partly below double precision."}, "structures": {"about": "r²SCAN's places in the smaller cell, in Å, of the atoms near the change, in the perfect crystal and then with each defect. A star marks CCSD(T)'s region.", "unit_cell_ang": [[5.602, 0.0, 0.0], [0.0, 5.602, 0.0], [0.0, 0.0, 5.602]], "supercell_ang": [[11.203, 0.0, 0.0], [0.0, 11.203, 0.0], [0.0, 0.0, 11.203]], "atoms": ["O* 0.00 0.00 0.00 → absent", "Th* -1.40 -1.40 -1.40 → -1.41 -1.41 -1.41", "Th* -1.40 1.40 1.40 → -1.42 1.41 1.41", "Th* 1.40 -1.40 1.40 → 1.41 -1.41 1.41", "Th* 1.40 1.40 -1.40 → 1.41 1.41 -1.41", "O 2.80 0.00 0.00 → 2.77 0.00 0.00", "O 0.00 2.80 0.00 → 0.00 2.77 0.00", "O 0.00 0.00 2.80 → 0.00 0.00 2.77", "O 0.00 0.00 -2.80 → 0.00 0.00 -2.77", "O 0.00 -2.80 0.00 → 0.00 -2.77 0.00", "O -2.80 0.00 0.00 → -2.77 0.00 0.00"]}, "run_times": ["r²SCAN relaxation of the crystal, in the DFT code (12 atoms): 22 s on 16 vCPUs (AMD EPYC).", "r²SCAN relaxation, in the DFT code, 3 runs (2 to 323 atoms): 8 to 157 s each on 16 vCPUs (AMD EPYC).", "r²SCAN single point, in the DFT code, 5 runs (2 to 324 atoms): 11 to 255 s each on 16 vCPUs (AMD EPYC).", "HSE06 single point, in the DFT code, 3 runs (2 to 96 atoms): 15 to 110 s each on 16 vCPUs (AMD EPYC).", "RPA+ single point, in the DFT code, 6 runs (2 to 96 atoms): 34 to 7,322 s each on 32 vCPUs (Intel Xeon).", "CCSD(T) within RPA+ single point, in the DFT code, 3 runs (2 to 96 atoms): 201 to 4,979 s each on 32 vCPUs (AMD EPYC, Intel Xeon)."]}